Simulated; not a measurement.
{"formula": "TlAu3O6", "space_group": "C2/m", "property": "refractive index and optical absorption", "method": {"name": "r²SCAN+rVV10 by independent particles, moved to HSE06's gap, without excitons, local fields, phonons or spin–orbit coupling", "program": "dft", "known_error": "In our tests on 54 crystals with direct gaps over 1.2 eV, it missed the refractive index measured below the gap by 3% on average, while Abbe numbers were about a quarter too high, and absorption near the edge was often only half the measured."}, "notes": ["Local fields would lower the index and the absorption most for light polarised perpendicular to its layers. In our tests on four layered semiconductors, that index less the one within the layers was 0.2 to 0.6 too high, so a large birefringence may be half the real one, and a small one many times too small or of the wrong sign. If p, d or f levels of Tl and Au form a band edge, spin–orbit coupling mixes them, which can brighten a weak or forbidden transition, though not one that parity forbids.", "The onsets share the error of HSE06's gap. In our one test on a compound with trivalent Cu, Ag or Au, the mixed-valent AgO, HSE06's gap was a few tenths of an eV narrower than the measured one, though it often overstates other metals' gaps between d levels.", "The remaining notes are on the crystal's structure and ground state.", "In our tests on compounds of Rh, Ir, Pd, Pt or Au with oxygen or a halogen, the gap in r²SCAN+rVV10 was typically 30 to 50% narrower than HSE06's, which may itself be too wide."], "values": {"refractive_index_at_long_wavelengths": 2.55, "electronic_permittivity": 6.52, "refractive_index_at_589_nm": 2.74, "refractive_index_at_589_nm_by_polarisation": {"at 29° from c": 2.25, "along b": 2.92, "at 41° from a": 2.98}, "birefringence_at_long_wavelengths": 0.61, "birefringence_at_589_nm": 0.726, "abbe_number": null, "onset_of_direct_absorption_at_1_per_μm_eV": 3.02, "onset_above_band_gap_eV": 0.58, "onset_of_direct_absorption_at_10_per_μm_eV": 3.22, "direct_absorption_at_589_nm_per_μm": 0, "efficiency_of_an_ideal_solar_cell_0.5_μm_thick_by_direct_absorption_percent": 3.6}, "structure": {"cell": {"a": 10.529, "b": 6.729, "c": 4.057, "beta": 101.59}, "sites": [["Tl", "2a", 0, 0, 0], ["Au", "2b", 0, 0.5, 0], ["Au", "4f", 0.25, 0.25, 0.5], ["O", "4i", 0.1501, 0, 0.538], ["O", "8j", 0.1274, 0.2825, 0.0639]], "relaxed_in": "r²SCAN+rVV10", "starting_structure": "a guess, made by putting other elements into another crystal's structure, and relaxing or resizing it with learned potentials"}, "ground_state": {"method": "r²SCAN+rVV10", "program": "dft", "energy_above_hull_meV_per_atom": 0, "magnetic_order": "none"}, "notes_on_the_results": {"notes": ["Every transition is moved up by 1.01 eV, which makes the least direct gap 2.57 eV, as in HSE06. The band gap in HSE06 is 2.44 eV, and without phonons nothing is absorbed between the two.", "The transition across r²SCAN+rVV10's least direct gap, at Γ, is forbidden or nearly so: its Kane energy 2|p|²/m is under 0.01 eV. The first transition at that point whose mean Kane energy is 1 eV or more lies 1.84 eV higher.", "Direct absorption that is under 1 per μm, but can still matter in a thick piece, begins at the least direct gap of 2.57 eV.", "The polarisations' onsets lie close together: their spread, from where one reaches 1 per μm to where all do, is 0.07 eV.", "Up to 10 eV, the mean ε₂, smoothed by 0.1 eV, has a peak of 13 at 5.0 eV.", "The mean index rises by 0.1715 from 656 to 486 nm, for an Abbe number of 10.1, which doesn't count, since the crystal absorbs at or near those wavelengths.", "Sunlight (AM1.5G) offers 7.0 mA/cm² above the band gap of 2.44 eV, of which a film 500 nm thick on a mirror, with no reflection at its front, absorbs 1.9 by direct transitions. With only the radiative loss of a perfect absorber with that gap, a film's efficiency would be 3.6%.", "In hindsight, the test on AgO probably shows no error of HSE06's."]}, "run_times": {"this_property": ["HSE06 single point with band energies (10 atoms, 112 k-points, bands at 2 k-points): 16 s on 16 vCPUs (AMD EPYC).", "r²SCAN+rVV10 single point with independent-particle optics (10 atoms, 135 k-points, 84 bands, k·p interpolation between the k-points): 1.7 min on 4 vCPUs (Intel Xeon).", "r²SCAN+rVV10 single point with independent-particle optics (10 atoms, 135 k-points, 1 k-point for the optics, 15 empty bands): 25 s on 4 vCPUs (Intel Xeon).", "Together these used 13 vCPU-minutes."]}}